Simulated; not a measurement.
{"formula": "BiOCl", "space_group": "P4/nmm", "property": "the phonon spectrum, its stability, and the vibrational entropy and zero-point energy", "method": {"name": "harmonic phonons, starting from the crystal as relaxed in r²SCAN+rVV10", "program": "dft", "settings": {"functional": "r2SCAN"}, "run_in": "r²SCAN+rVV10", "as_run": ["Harmonic phonons with r²SCAN+rVV10, by frozen waves at 12 distinct wavevectors, interpolated by phonopy from a superlattice that is at least 14 Å across. The LO–TO splitting is from Born charges and ε∞ found by perturbation theory with r²SCAN."], "by_quantity": ["standard entropy: r²SCAN+rVV10, harmonic, at 298 K", "heat capacity: r²SCAN+rVV10, harmonic, at constant volume, at 298 K", "highest phonon at Γ without LO–TO splitting: r²SCAN+rVV10, harmonic"], "in_general": "Force constants come from frozen waves, after relaxing the crystal again if the functional is another, and the LO–TO splitting from Born charges. Anharmonicity is left out, so a structure that heat keeps stable can have imaginary modes. Soft modes depend strongly on the cell, and therefore on the functional. Nine in ten simple crystals' entropies lie within 6% of measured ones (76 tests; CRC Handbook; Robie and Hemingway, 1995). The DFT code gives the forces and Born charges. Our own scripts find the force constants and frequencies at the calculated wavevectors. phonopy interpolates between them, and the scripts sum over its modes."}, "notes": ["Harmonic phonons with r²SCAN+rVV10, by frozen waves at 12 distinct wavevectors, interpolated by phonopy from a superlattice that is at least 14 Å across. The LO–TO splitting is from Born charges and ε∞ found by perturbation theory with r²SCAN.", "Dispersion: every mode's frequency in cm⁻¹ along three lines from Γ, in the reciprocal axes of the conventional cell, up to the wave that doubles the primitive cell. A point with * is interpolated. At ζ = 0 the modes have the field of a long wave along that line."], "values": {"has_no_imaginary_phonon_by_r²SCAN+rVV10": true, "lowest_optical_phonon_at_Γ_(negative_if_imaginary)_by_r²SCAN+rVV10_in_cm⁻¹": 70, "highest_phonon_at_Γ_without_the_LO_shift_by_r²SCAN+rVV10_in_cm⁻¹": 487, "lowest_phonon_among_the_waves_that_double_the_cell_(negative_if_imaginary)_by_r²SCAN+rVV10_in_cm⁻¹": 24, "most_imaginary_phonon_(negative_or_0_if_there_is_none)_by_r²SCAN+rVV10_in_cm⁻¹": 0, "top_of_the_phonon_spectrum_by_r²SCAN+rVV10_in_cm⁻¹": 542, "mean_phonon_frequency_by_r²SCAN+rVV10_in_cm⁻¹": 215, "ratio_of_the_lowest_phonon_gap's_upper_edge_to_its_lower_(1_if_there_is_no_gap)_by_r²SCAN+rVV10": 1.29, "zero-point_energy_by_r²SCAN+rVV10_in_meV_per_atom": 40.0, "vibrational_entropy_at_298_K_by_r²SCAN+rVV10_in_J/(K·mol_of_atoms)": 31.3, "harmonic_heat_capacity_at_298_K_by_r²SCAN+rVV10_in_J/(K·mol_of_atoms)": 22.2}, "structure": {"origin_choice": 2, "cell": {"a": 3.887, "c": 7.377}, "sites": [["Bi", "2c", 0.25, 0.25, 0.17], ["O", "2a", 0.75, 0.25, 0], ["Cl", "2c", 0.25, 0.25, 0.6492]], "relaxed_in": "r²SCAN+rVV10", "starting_structure": "a measured one from the Crystallography Open Database"}, "notes_on_the_results": {"notes": ["Stability: no mode is imaginary at the wavevectors that were calculated, and the interpolation finds none between them, though it can miss a weak instability to a uniform strain.", "At Γ the optical modes are at 70 (×2), 88 (×2), 135, 149, 151 (×2), 203, 291 (×2), 404, 452 (×2) and 487 cm⁻¹. That is without the field of a longitudinal wave, with which the highest is 541 cm⁻¹. No mode elsewhere is higher.", "On the zone's boundary, where a wave doubles the cell, the lowest mode at each point is 24 cm⁻¹ at Z, 62 cm⁻¹ at X, 62 cm⁻¹ at R, 75 cm⁻¹ at M and 76 cm⁻¹ at A. The softest has 93% of its kinetic energy on Bi, and moves the atoms mostly perpendicular to c. Bi moves furthest.", "Branches, with each element's share of their kinetic energy: 12 from 0 to 203 cm⁻¹ (49% Bi, 49% Cl); 6 from 261 to 542 cm⁻¹ (97% O). The gap between them is 58 cm⁻¹ wide, and the frequency of its upper edge is 1.29 times that of its lower edge.", "The mean frequency is 215 cm⁻¹. By element it is 100 for Bi, 392 for O and 153 for Cl. At 298 K the root-mean-square displacement along one axis, averaged over all directions, is 0.087 Å for Bi, 0.085 Å for O and 0.108 Å for Cl.", "The zero-point energy is 40.0 meV per atom, and the vibrational free energy, with it, is −10 meV per atom at 298 K, −136 at 600 K and −362 at 1000 K. At 298 K the entropy is 31.3 and the heat capacity at constant volume 22.2 J/(K·mol of atoms), which is 89% of 3R. These leave out anharmonicity and thermal expansion.", "Along (ζ, 0, 0), ζ = 0: 0 (×3), 70 (×2), 88, 135, 149, 151 (×2), 174, 203, 291, 404, 450, 452 (×2), 487; ζ = 1/8*: 21, 29, 45, 70, 85, 97, 138, 145, 150, 152, 171, 200, 302, 401, 445, 448, 449, 482; ζ = 1/4: 41, 47, 68, 81, 114, 117, 139, 143, 150, 155, 159, 195, 330, 394, 424, 438, 442, 473; ζ = 3/8*: 56, 59, 66, 91, 136, 138, 138, 139, 146, 156, 163, 188, 364, 389, 403, 420, 438, 458; ζ = 1/2: 62 (×2), 78 (×2), 132 (×2), 150 (×2), 151 (×2), 176 (×2), 391 (×2), 395 (×2), 444 (×2).", "Along (ζ, ζ, 0), ζ = 0: as above; ζ = 1/8*: 29, 30, 66, 82, 88, 94, 140, 143, 149, 153, 174, 199, 284, 396, 437, 440, 462, 483; ζ = 1/4: 54, 58, 95, 96, 99, 120, 139, 143, 151, 157, 159, 195, 267, 379, 390, 398, 481, 490; ζ = 3/8*: 72, 74, 90, 92, 117, 132, 147, 148, 159, 162, 164, 185, 262, 314, 349, 351, 500, 504; ζ = 1/2: 75 (×2), 93 (×2), 128 (×2), 160 (×2), 165 (×2), 168 (×2), 264 (×2), 328 (×2), 512 (×2).", "Along (0, 0, ζ), ζ = 0: 0 (×3), 70 (×2), 88 (×2), 149, 151 (×2), 190, 203, 291 (×2), 404, 452 (×2), 541; ζ = 1/8*: 10 (×2), 15, 70 (×2), 91 (×2), 147, 149 (×2), 191, 203, 291 (×2), 404, 452 (×2), 542; ζ = 1/4*: 18 (×2), 28, 70 (×2), 98 (×2), 143 (×2), 143, 193, 202, 291 (×2), 404, 452 (×2), 542; ζ = 3/8*: 23 (×2), 37, 70 (×2), 108 (×2), 135 (×2), 139, 196, 201, 291 (×2), 404, 452 (×2), 542; ζ = 1/2: 24 (×2), 40, 70 (×2), 115 (×2), 129 (×2), 138, 198, 199, 292 (×2), 404, 452 (×2), 542."]}, "run_times": {"this_calculation": ["r²SCAN+rVV10 single point, 20 runs: from 14 s (6 atoms, 128 k-points) to 2.2 min (12 atoms, 64 k-points) on 4 vCPUs, summing to 26 min.", "r²SCAN+rVV10 single point, 18 runs (24 atoms, 32 k-points): 43 s to 2.2 min each on 16 vCPUs, summing to 20 min.", "r²SCAN DFPT permittivity and Born charges with their ground state (6 atoms, 72 k-points, 144-point k-mesh for the field's response in a reduced basis): 78 s on 4 vCPUs (AMD EPYC).", "phonopy, phonon spectrum and thermal properties from given force constants (6 atoms): 2 s on 4 vCPUs (Intel Xeon).", "phonopy, phonon dispersion from given force constants (6 atoms): 1 s on 4 vCPUs (Intel Xeon).", "Together these used 7.3 vCPU-hours."]}}